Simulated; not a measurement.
{"formula": "CrMnRuSn", "space_group": "F-43m", "property": "relaxed structure and formation energy", "method": {"name": "r²SCAN", "program": "dft", "known_error": "On magnetic metals in our tests, it missed measured formation enthalpies by 0.08 eV per atom and volumes by 2% on average. Its competing phases and elements may have used any of our builds. Put on one zero, their energies agreed within 0.13 meV per atom in nine of ten, but about one magnetic run in fifty ended in another state."}, "notes": ["A learned potential took the relaxation's first steps, and DFT finished it. No distortion of lower symmetry was looked for, except any that an order of spins or orbitals brings, so the crystal may be unstable against one.", "The values with spin–orbit coupling rest on a further run, with no atom moved and the spins started along c. All the others leave it out.", "The hull is built from a list of measured and predicted phases of these elements, in the same method. Most of those were relaxed by a learned potential and then loosely by DFT, which in a few left the potential's cell as it was.", "In our tests the cohesive energies of 22 transition metals missed by 0.4 eV per atom on average, and a compound carries its elements' errors in proportion.", "The states at the Fermi level are averaged over about 0.1 eV.", "Our list of phases has no other structure of this formula, so none was compared.", "r²SCAN puts the magnetic metals Cr, Fe and Co too low in energy beside many of their compounds, so one that has been made can seem unstable, most of all where that element is among its competing phases. In our tests, the formation energies of CoSb, Co₂P, Zr₂Co, HfCo₂, FeGe, FeSi and Cr₃Si lay about 0.1 to 0.2 eV per atom above measured ones, but those of Pt's alloys with Cr or Fe (CrPt₃, FePt, FePt₃ and Fe₃Pt) lay about as far below. r²SCAN puts grey tin, the reference for Sn, about 0.1 eV per atom too far below white tin, the metal (against the real difference in Mehl et al., arXiv:2010.07168). So a metal's formation energy can be about 0.1 eV too high for each Sn atom, as our fit to measured intermetallics also finds, with a wide scatter. That changes its energy above the hull only where elemental Sn is a competing phase.", "r²SCAN can give a metal moments that are too large, or that the real one lacks, and can choose the wrong order."], "structure": {"cell": {"a": 6.272}, "sites": [["Cr", "4a", 0, 0, 0], ["Mn", "4c", 0.25, 0.25, 0.25], ["Ru", "4b", 0.5, 0.5, 0.5], ["Sn", "4d", 0.75, 0.75, 0.75]], "relaxed_in": "r²SCAN", "before_relaxation": {"source": "a calculated one from the Alexandria database", "space_group": "F-43m", "cell": {"a": 6.247}, "sites": [["Cr", "4a", 0, 0, 0], ["Mn", "4c", 0.25, 0.25, 0.25], ["Ru", "4b", 0.5, 0.5, 0.5], ["Sn", "4d", 0.75, 0.75, 0.75]]}}, "values": {"formation_energy_eV_per_atom": -0.154, "energy_above_hull_meV_per_atom": 0, "cohesive_energy_eV_per_atom": 4.22, "band_gap_eV": 0.0, "states_at_fermi_level_per_eV_per_atom": 0.39, "unenhanced_sommerfeld_coefficient_mJ_per_K2_per_mol_of_atoms": 0.93, "density_g_per_cm3": 8.8, "volume_Å3_per_atom": 15.42, "magnetic_order": "ferrimagnetic", "kind_of_order_is_decided_in_this_method": true, "net_moment_μB_per_formula_unit": 1.06, "formation_energy_with_spin_orbit_eV_per_atom": -0.153, "band_gap_with_spin_orbit_eV": 0.0, "states_at_fermi_level_with_spin_orbit_per_eV_per_atom": 0.39, "dimensions_of_bonding": 3, "is_polar": false, "nearest_neighbours_Å": {"Cr–Mn": 2.72, "Cr–Sn": 2.72, "Mn–Ru": 2.72}, "neighbours": {"Cr": "4 Sn at 2.72 Å, 4 Mn at 2.72 Å and 6 Ru at 3.14 Å", "Mn": "4 Cr at 2.72 Å, 4 Ru at 2.72 Å and 6 Sn at 3.14 Å", "Ru": "4 Mn at 2.72 Å, 4 Sn at 2.72 Å and 6 Cr at 3.14 Å", "Sn": "4 Cr at 2.72 Å, 4 Ru at 2.72 Å and 6 Mn at 3.14 Å"}, "lowest_mixture_of_other_formulas": [{"formula": "CrMn2Ru", "space_group": "Fm-3m", "share_of_atoms": 0.467, "formation_energy_eV_per_atom": -0.155, "structure_is_by_analogy": true}, {"formula": "Ru3Sn7", "space_group": "Im-3m", "share_of_atoms": 0.333, "formation_energy_eV_per_atom": -0.166, "structure_is_from": "the Materials Project"}, {"formula": "Cr", "share_of_atoms": 0.133}, {"formula": "Ru2MnSn", "space_group": "Fm-3m", "share_of_atoms": 0.067, "formation_energy_eV_per_atom": -0.219, "structure_is_from": "the Materials Project"}], "energy_above_that_mixture_meV_per_atom": -12}, "notes_on_the_results": {"notes": ["The formation energy is relative to antiferromagnetic bcc Cr, antiferromagnetic δ-Mn (lower in r²SCAN than its usual form), hcp Ru and grey Sn."]}, "run_times": {"relaxation_and_ground_state": ["The learned potential PET-OMat, first guess at the structure, which DFT may not use (4 atoms): 8 s on 4 vCPUs (AMD EPYC).", "r²SCAN single point, 7 runs (spin-polarised): from 7 s (4 atoms, 6×6×6 k-mesh) to 26 s (8 atoms, 512 k-points, light settings) on 4 vCPUs (AMD EPYC), summing to 86 s.", "r²SCAN single point, 2 runs (16 atoms, 256 k-points, spin-polarised, light settings): 13 to 18 s each on 16 vCPUs (AMD EPYC).", "r²SCAN relaxation, 2 runs (4 atoms, 9×9×9 k-mesh, spin-polarised): 11 s (4 steps) and 14 s (5 steps) on 4 vCPUs (AMD EPYC).", "r²SCAN relaxation, 3 runs (spin-polarised): from 11 s to 15 s (both of those: 4 atoms, 15×15×15 k-mesh, 4 steps) on 16 vCPUs, summing to 38 s.", "r²SCAN single point with band energies (4 atoms, 15×15×15 k-mesh, bands at 132 k-points, spin-polarised): 27 s on 4 vCPUs (Intel Xeon).", "r²SCAN single point with density of states (4 atoms, 13×13×13 k-mesh, spin-polarised): 19 s on 4 vCPUs (AMD EPYC).", "r²SCAN+SOC single point with density of states (4 atoms, 13×13×13 k-mesh): 26 s on 16 vCPUs (AMD EPYC).", "Together these used 36 vCPU-minutes."]}}